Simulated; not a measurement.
{"formula": "LaTe", "space_group": "Fm-3m", "property": "the elastic constants, and the bulk, shear and Young's moduli, in HSE06", "method": {"name": "small strains in HSE06, starting from the crystal as relaxed in HSE06", "program": "dft", "run_in": "HSE06", "as_run": ["The DFT code strained the relaxed crystal in HSE06. Its stresses are corrected for a coarse k-mesh by runs of r²SCAN. r²SCAN has next to no gap there, so that correction is rough."], "in_general": "The crystal is relaxed in HSE06, with D3 dispersion if its ground state is in HSE06+D3 or has layers, chains or molecules, and strained slightly along each independent direction, in its magnetic order. Each cell's atoms are relaxed on a coarse k-mesh, and r²SCAN's change of stress on a fine one corrects for that, except in magnetic, correlated or nearly gapless insulators. The moduli are Hill's means at 0 K. The DFT code relaxes the crystal and each strained cell's atoms, and gives the stresses. Our own scripts combine them and fit the constants.", "caveats": ["Those differ slightly, which adds to the error of any difference between the runs, and can by itself fail a check."]}, "caution": "Some of these results are doubtful; see the notes after them.", "values": {"bulk_modulus_in_HSE06_in_GPa": 61, "shear_modulus_in_HSE06_in_GPa": 23, "Young's_modulus_in_HSE06_in_GPa": 61}, "structure": {"cell": {"a": 6.456}, "sites": [["La", "4a", 0, 0, 0], ["Te", "4b", 0.5, 0.5, 0.5]], "relaxed_in": "HSE06", "starting_structure": "a measured one from the Crystallography Open Database"}, "notes_on_the_results": {"notes": ["The DFT code strained the relaxed crystal in HSE06. Its stresses are corrected for a coarse k-mesh by runs of r²SCAN. r²SCAN has next to no gap there, so that correction is rough.", "Elastic constants in GPa (atoms relaxed under strains of about 2%): C₁₁ = 153, C₁₂ = 14.6, C₄₄ = 8.4.", "A polycrystal, by Hill's mean: bulk modulus 60.5 GPa, shear modulus 22.8 GPa, Young's modulus 60.8 GPa, Poisson's ratio 0.33. The crystal is so anisotropic that the mean is only a rough guide, since Reuss's and Voigt's bounds put the shear modulus between 13.0 and 32.6 GPa.", "With 1,000 k-points on the coarse mesh in place of 729, the bulk and shear moduli are 60.5 and 22.1 GPa, and single strains' stiffnesses move by up to 7%.", "Held at the hybrid's lattice and not its own, and with its atoms relaxed, r²SCAN gives a bulk modulus of 63.0 GPa and a shear modulus of 24.1 GPa."], "on_the_method": {"caveats": ["With 1,000 k-points on the coarse mesh in place of 729, the bulk and shear moduli are 60.5 and 22.1 GPa, and single strains' stiffnesses move by up to 7%."]}}, "run_times": {"this_calculation": ["r²SCAN relaxation in a fixed cell for the elastic constants (2 atoms, 18×18×18 k-mesh, 1 step): 9 s on 4 vCPUs (Intel Xeon).", "r²SCAN relaxation in a fixed cell for the elastic constants, 2 runs (2 atoms, 18×18×18 k-mesh, 1 step): 13 to 14 s each on 16 vCPUs.", "HSE06 relaxation in a fixed cell for the elastic constants, 2 runs (2 atoms, 9×9×9 k-mesh, 1 step): 44 to 45 s each on 16 vCPUs (AMD EPYC).", "r²SCAN single point for the elastic constants, 4 runs (2 atoms): from 4 s (9×9×9 k-mesh) to 4 s (10×10×10 k-mesh) on 4 vCPUs, summing to 16 s.", "r²SCAN single point for the elastic constants, 2 runs (2 atoms, 18×18×18 k-mesh): 13 s each on 4 vCPUs (AMD EPYC).", "HSE06 single point for the elastic constants, 2 runs (2 atoms, 10×10×10 k-mesh): 69 to 75 s each on 16 vCPUs.", "Together these used 73 vCPU-minutes."]}}